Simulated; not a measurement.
{"formula": "VRu2P", "space_group": "Cmcm", "property": "magnetocrystalline anisotropy and orbital moments", "method": {"name": "r²SCAN with spin–orbit coupling, in the projected form, by second variation, summed by tetrahedra", "program": "dft", "known_error": "On 20 ferromagnetic metals in our tests, given their measured structures and orders, it had the measured easy direction for 16 and the anisotropy constant within a factor of two for 10, but another order can reverse its sign. r²SCAN has no unique form for spins that can tilt. On 60 random magnets with small cells, in the DFT code but with smearing, older PAW data and coarser k-meshes, the spin–orbit part in its multicollinear form, which we trust less, differed from the projected form's by a median of 21%, and had the other sign for 6. In the projected form, second variation came within 10% of self-consistent runs for 56 of the 58 of those that had both."}, "notes": ["The anisotropy is for 0 K, and includes the dipolar energy. We haven't tested the orbital moments against measurements.", "The remaining notes are on the crystal's structure and ground state.", "r²SCAN can give a metal moments that are too large, or that the real one lacks, and can choose the wrong order."], "structure": {"cell": {"a": 2.898, "b": 10.348, "c": 6.973}, "sites": [["V", "4c", 0, 0.0296, 0.25], ["Ru", "8f", 0, 0.3686, 0.0446], ["P", "4c", 0, 0.7461, 0.25]], "relaxed_in": "r²SCAN", "starting_structure": "a calculated one from the Alexandria database"}, "values": {"anisotropy_constant_MJ_per_m3": 0.65, "anisotropy_energy_meV_per_magnetic_atom": 0.21, "easy_axis": "c", "hard_axis": "b", "direction_is_clear_of_the_k_point_error": true, "orbital_moments_μB": {"spins along c": {"V": -0.005}, "spins along a": {"V": -0.005}}}, "ground_state": {"method": "r²SCAN", "program": "dft", "energy_above_hull_meV_per_atom": 98, "magnetic_order": "antiferromagnetic"}, "notes_on_the_results": {"notes": ["In the calculated order, spins are parallel out to 2.90 Å, and opposed in all of the V–V pairs at 3.54 Å and in all at 4.57 Å. The real crystal's pattern can be another.", "Spin–orbit coupling is added to the collinear state by second variation. In r²SCAN the spin moments within atomic spheres are V ±1.06, Ru ±0.04 μB.", "The easiest direction is c. Spins along a cost 0.213 meV per magnetic atom more, and along b, the hardest, 0.261. The barrier between the first two is K = 0.65 MJ/m³, to within about 0.03 from the k-points and how they are summed.", "In meV per magnetic atom, the energy along a less that along c is made of +0.210 from spin–orbit coupling in second variation with smearing, +0.016 from removing the smearing and −0.013 from the dipolar fields between the atoms (without a sample's shape). Half the change in each element's spin–orbit energy is V +0.016, Ru +0.188, P +0.003. That splits what two elements cause together equally between them, and would add up to the first part if second order were exact.", "Orbital moments are means over a site's atoms, projected on orthogonalised (Löwdin) atomic orbitals, in second variation, and positive where parallel to the atom's spin.", "The dipolar part is summed over the spin density of the run without spin–orbit coupling. It leaves out each atom's field on itself, taking an atom to be all the points that lie nearest to it.", "In its projected form, r²SCAN sees the spin density only along the direction that is being tested, so a tilt of the spins away from that direction has no exchange field.", "The finest k-mesh has 1,872 points. The directions' energies are summed on it by tetrahedra, which have no smearing but converge more slowly with the k-mesh. The density, the spin and orbital moments and the elements' shares have a Gaussian smearing of 0.1 eV. The PAW data and the cutoff, of 495 eV, are the defaults of the DFT code."]}, "run_times": {"this_property": ["r²SCAN single point (16 atoms, 234 k-points, spin-polarised): 14 s on 8 vCPUs (Intel Xeon).", "NumPy and SciPy, dipolar sum over the spin density: 3 s on 8 vCPUs (Intel Xeon).", "r²SCAN single point with force-theorem magnetic anisotropy, continued from the converged state (16 atoms, 234 k-points, 1,872-point k-mesh for the non-self-consistent bands, spin-polarised): 3.1 min on 8 vCPUs (Intel Xeon).", "Together these used 27 vCPU-minutes."]}}